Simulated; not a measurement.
{"formula": "Na3GaNp3S8", "space_group": "R-3m", "property": "Mössbauer parameters", "of": {"nucleus": "237Np"}, "method": {"name": "r²SCAN", "program": "dft", "known_error": "In our tests its isomer shifts missed 6 measured ones by 6 mm/s on average, of a range of 92."}, "notes": ["The parameters are for atoms at rest. They are calculated with harder PAW data than usual. Velocities are for the γ ray of 59.54 keV. The coupling is eQVzz, for the ground level's tabulated quadrupole moment Q of +3886 mb (Stone, IAEA, INDC(NDS)-0833, 2021).", "The isomer shift is against NpAl₂, from the density at the nucleus by a straight line that is fitted to the measured shifts of 6 sites. So few sites, of which only one is in a metal, make the known error itself unsure. The one of Np(VI) was missed by 16 mm/s when it was left out of the fit. We haven't compared this nucleus's calculated couplings with measured ones.", "Spin–orbit coupling is left out, which can move the gradients at and beside Np. In our tests it moved some heavy elements' by next to nothing, and Bi's in Bi₂Se₃ by over half.", "The gradients are those of the magnetic state, whose order, uneven filling of the orbitals or slight distortion can give a site a gradient or an asymmetry that the structure's symmetry forbids.", "The remaining notes are on the crystal's structure and ground state.", "A partly filled 5f shell has several states in r²SCAN, and a calculation can end in one that is up to 0.1 eV per atom above the lowest, with another gap and another ranking of the magnetic orders.", "The ground state's moments on neptunium are the spins alone, without the orbital moments that spin–orbit coupling brings. The real moments on neptunium, and their order, may be quite different, or they may vanish.", "r²SCAN puts the filled 5f levels of neptunium too high and the empty ones too low, which can close a gap, and then makes its magnetic order unreliable.", "r²SCAN can give a metal moments that are too large, or that the real one lacks, and can choose the wrong order."], "caution": "The crystal's structure or ground state is in some doubt; see the notes after the results.", "structure": {"cell": {"a": 7.954, "c": 19.855}, "sites": [["Na", "9d", 0.5, 0, 0.5], ["Ga", "3a", 0, 0, 0], ["Np", "9e", 0.5, 0, 0], ["S", "6c", 0, 0, 0.256], ["S", "18h", 0.1535, 0.8465, 0.071]], "relaxed_in": "r²SCAN", "starting_structure": "a calculated one from the Alexandria database"}, "values": {"sites": {"Np": {"isomer_shift_mm_per_s": 11, "quadrupole_coupling_mm_per_s": null}}}, "ground_state": {"method": "r²SCAN", "program": "dft", "energy_above_hull_meV_per_atom": 89, "magnetic_order": "ferromagnetic", "kind_of_order_is_decided_in_this_method": false}, "notes_on_the_results": {"notes": ["At Np the calculation gives a quadrupole coupling eQVzz of +43.37 mm/s, from Vzz = +22.2 at 65° to its shortest bond (to S) and η = 0.93, with Vzz in 10²¹ V/m².", "No quadrupole coupling is given as a value, since the f shell may be partly filled, and this calculation can't be relied on for which of its orbitals are filled.", "No hyperfine field is given, since at Np it usually comes mostly from the 5f electrons' orbital moment, which needs spin–orbit coupling.", "The remaining notes are on the crystal's structure and ground state.", "The magnetic order is undecided, since the lowest states are too close to rank with confidence."]}, "run_times": {"this_property": ["r²SCAN single point with electric field gradients, 2 runs (15 atoms, spin-polarised, 800 eV cutoff): 3.1 min (8×8×8 k-mesh) and 3.5 min (320 k-points) on 16 vCPUs."]}}